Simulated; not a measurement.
{"formula": "ScVO2(SeO3)2", "space_group": "P2_1/c", "property": "point defect", "of": {"defect": "Cl on O's site", "site": ["O", "4e", 0.4242, 0.0618, 0.1301]}, "method": {"name": "HSE06 supercell at one k-point, with the atoms held where r²SCAN left them after a search in PBEsol, and corrected for its size", "program": "VASP 6.6.1, with our DFT code for the band gap and the permittivities, and pydefect 0.10.1 for the correction"}, "notes": ["The remaining notes are on the crystal's structure and ground state.", "A real form can lie above another if it is made at high pressure or temperature. DFT can also misrank two forms, as r²SCAN puts rutile above anatase, and hcp Co above bcc.", "In our tests on thirteen oxides of pentavalent V, the gap in r²SCAN was from 13% narrower than the measured one to 30% wider, and more often wider."], "caution": "Some of these results are doubtful; see the notes after them.", "values": {"stable_charges": null, "transition_levels": null}, "structure": {"cell": {"a": 6.621, "b": 15.919, "c": 6.683, "beta": 92.87}, "sites": [["Sc", "4e", 0.0584, 0.1983, 0.3555], ["V", "4e", 0.3314, 0.0166, 0.3152], ["Se", "4e", 0.0417, 0.1049, 0.851], ["Se", "4e", 0.4338, 0.684, 0.9731], ["O", "4e", 0.0247, 0.1766, 0.0361], ["O", "4e", 0.07, 0.1818, 0.6776], ["O", "4e", 0.1205, 0.0688, 0.3676], ["O", "4e", 0.2088, 0.5809, 0.6926], ["O", "4e", 0.2511, 0.6836, 0.1374], ["O", "4e", 0.37, 0.2177, 0.3828], ["O", "4e", 0.4242, 0.0618, 0.1301], ["O", "4e", 0.4956, 0.5723, 0.9694]], "relaxed_in": "r²SCAN", "starting_structure": "a measured one from the Crystallography Open Database"}, "ground_state": {"method": "r²SCAN", "program": "our DFT code", "energy_above_hull_meV_per_atom": 7, "magnetic_order": "none"}, "notes_on_the_results": {"notes": ["Charges from +1 to −1 were calculated, in a supercell of 96 atoms whose images lie 9.2 Å apart. There, at one mean-value k-point, away from Γ, VASP relaxed twelve defect structures with PBEsol, and then, with r²SCAN, the best at each charge that the defect held. A relaxation stops, often at its first step in the second functional, once it is predicted to gain under 4 meV more in the first or 8 meV in the second, and that gain is counted. One that runs out of steps may have up to 50 meV left. The size correction (after Kumagai and Oba) uses a static permittivity of 7.0 to 10.4 by axis. Of three sites it is on the one that is lowest at a charge of +1, by 0.43 and 0.90 eV in PBEsol. Its other charges were started only there, and on another site its levels may differ. Of the eight sites that O has, only three were calculated.", "VASP then ran HSE06 on three of the defect's structures and on the perfect cell, with the atoms held. Those are the states that were stable in r²SCAN or might become so, and the hybrid hasn't tested any other charge. The valence-band top is the perfect cell's highest level, moved by r²SCAN's step from its k-point to the true top, and the gap of 4.0 eV is HSE06's by our DFT code.", "Its levels in HSE06 aren't settled, since not every run finished soundly.", "Counting from the valence-band top, the study from r²SCAN's energies, in the same gap, has (+1/0) at 1.84 eV.", "These further numbers aren't settled. By HSE06's own states, at +1 and 0, (+1/0) lies 1.34 eV above the valence-band top.", "The remaining notes are on the crystal's structure and ground state.", "The crystal lies 7 meV per atom above another structure of this formula, a measured one (COD 4336278) in space group P2_1/c too but with its atoms arranged differently."], "on_the_method": {"known_error": "Twenty donors' levels were 0.13 eV from measured ones on average, but the eight deeper than 0.1 eV were 0.3 off and the worst 1.2."}}, "run_times": {"this_property": ["Our DFT code, r²SCAN single point (48 atoms, 16 k-points): 14 s on 16 vCPUs (AMD EPYC).", "Our DFT code, HSE06 single point with band energies (48 atoms, 16 k-points, bands at 1 k-point): 7.8 min on 32 vCPUs (AMD EPYC).", "Our DFT code, r²SCAN single point with band energies (48 atoms, 30 k-points, bands at 4 k-points): 20 s on 16 vCPUs (AMD EPYC).", "Our DFT code, r²SCAN DFPT Γ-point phonons, permittivity and Born charges with their ground state (48 atoms, 24 k-points, further k-points of its own for the field's response): 5.2 min on 16 vCPUs (AMD EPYC).", "pydefect, finite-size charge corrections, 12 runs: 3 to 4 s each on 4 vCPUs, summing to 40 s.", "Its runs, timed or not, include those on the perfect crystal, and the semilocal search for the defect's structures."]}}